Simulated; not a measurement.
{"formula": "FeSO4", "space_group": "Pnma", "property": "phonon spectrum", "method": {"name": "harmonic phonons by finite displacements in r²SCAN+U", "program": "The DFT code for the forces and phonopy 4.13 for the interpolation, with our own scripts for the force constants and sums", "known_error": "In our tests of r²SCAN on magnetic insulators, mostly with a U, the highest optical frequency at Γ, without any longitudinal shift, was typically 1% from the measured one and at worst 35% (17 crystals), and the entropy, which lacks the spins' part, up to 22% too low (4)."}, "notes": ["The force constants are from frozen waves at 8 distinct wavevectors, on a superlattice that is at least 9 Å across.", "The LO–TO splitting is from Born charges and ε∞ found by perturbation theory with PBEsol+U, on the crystal as relaxed in PBEsol+U, with a U of 3.5 eV on Fe, so the longitudinal modes and the highest frequency are less sure than the rest.", "The optical frequencies at Γ are without the shift of the longitudinal modes.", "On a superlattice under 10 Å across the displacements may be off by 5% or more, since it has few of the long waves on which they rest.", "The sums over the modes are given whether or not the crystal survives to each temperature, and leave out anharmonicity, thermal expansion and the spins' part.", "An instability between the calculated wavevectors could be missed, as could a weak one to a uniform strain.", "The Debye temperature is that of a Debye spectrum with the same mean frequency, and can lie far from the usual one, which rests on the sound waves.", "The dispersion's lines are in the reciprocal axes of the conventional cell, and run from Γ up to the wave that doubles the primitive cell. A point with * is interpolated, which is least sure for the lowest branches, and can make a real mode imaginary. At ζ = 0 the longitudinal modes have their shift for that direction. On a superlattice under 10 Å across, a low mode with * can be off by half or more, as one was in our test of HfVGe.", "Wavevectors q are in the reciprocal axes of the conventional cell.", "The remaining notes are on the crystal's structure and ground state.", "In our tests on oxides, the gap in r²SCAN with a U missed measured ones by 0.5 eV on average, and was about as often too wide as too narrow.", "r²SCAN+U can choose the wrong magnetic order, or give one to a crystal that really has none."], "structure": {"cell": {"a": 8.752, "b": 6.8, "c": 4.808}, "sites": [["Fe", "4a", 0, 0, 0], ["S", "4c", 0.1777, 0.25, 0.4769], ["O", "4c", 0.1217, 0.25, 0.7682], ["O", "4c", 0.3488, 0.25, 0.4685], ["O", "8d", 0.1255, 0.0701, 0.3377]], "relaxed_in": "r²SCAN+U (U = 2.5 eV on Fe)", "starting_structure": "a measured one from the Crystallography Open Database"}, "values": {"has_imaginary_modes": false, "highest_frequency_cm-1": 1229, "optical_frequencies_at_gamma_cm-1": [67, 85, 101, 112, 120, 122, 135, 138, 141, 144, 145, 148, 157, 167, 177, 178, 181, 195, 201, 209, 217, 219, 219, 225, 229, 244, 249, 264, 311, 322, 326, 330, 338, 433, 455, 459, 463, 479, 482, 487, 490, 578, 580, 583, 584, 588, 593, 599, 601, 667, 676, 677, 688, 989, 990, 992, 993, 1032, 1045, 1069, 1086, 1089, 1100, 1123, 1141, 1163, 1173, 1191, 1209], "highest_longitudinal_frequency_at_gamma_cm-1": 1229, "frequencies_at_zone_boundary_cm-1": {"q = (1/2, 0, 0)": [52, 52, 65, 65, 102, 102, 123, 123, 137, 137, 142, 142, 144, 144, 159, 159, 161, 161, 174, 174, 191, 191, 194, 194, 218, 218, 243, 243, 255, 255, 296, 296, 334, 334, 334, 334, 444, 444, 464, 464, 481, 481, 488, 488, 579, 579, 584, 584, 595, 595, 601, 601, 671, 671, 682, 682, 990, 990, 997, 997, 1050, 1050, 1088, 1088, 1102, 1102, 1147, 1147, 1192, 1192, 1196, 1196], "q = (1/2, 0, 1/2)": [76, 76, 86, 86, 111, 111, 125, 125, 144, 144, 145, 145, 151, 151, 160, 160, 165, 165, 182, 182, 182, 182, 193, 193, 237, 237, 238, 238, 245, 245, 256, 256, 309, 309, 329, 329, 450, 450, 470, 470, 481, 481, 493, 493, 577, 577, 586, 586, 596, 596, 599, 599, 672, 672, 688, 688, 988, 988, 995, 995, 1048, 1048, 1061, 1061, 1132, 1132, 1165, 1165, 1173, 1173, 1213, 1213], "q = (1/2, 1/2, 0)": [83, 83, 83, 83, 96, 96, 96, 96, 123, 123, 123, 123, 156, 156, 156, 156, 177, 177, 177, 177, 205, 205, 205, 205, 219, 219, 219, 219, 274, 274, 274, 274, 332, 332, 332, 332, 452, 452, 452, 452, 487, 487, 487, 487, 581, 581, 581, 581, 594, 594, 594, 594, 683, 683, 683, 683, 993, 993, 993, 993, 1067, 1067, 1067, 1067, 1104, 1104, 1104, 1104, 1209, 1209, 1209, 1209], "q = (0, 1/2, 0)": [83, 83, 84, 84, 94, 94, 111, 111, 115, 115, 124, 124, 145, 145, 157, 157, 161, 161, 180, 180, 195, 195, 209, 209, 220, 220, 239, 239, 260, 260, 272, 272, 324, 324, 358, 358, 446, 446, 457, 457, 481, 481, 490, 490, 581, 581, 582, 582, 590, 590, 597, 597, 681, 681, 687, 687, 990, 990, 992, 992, 1038, 1038, 1084, 1084, 1101, 1101, 1109, 1109, 1195, 1195, 1225, 1225], "q = (0, 0, 1/2)": [85, 85, 110, 110, 110, 110, 136, 136, 140, 140, 147, 147, 147, 147, 156, 156, 176, 176, 180, 180, 185, 185, 189, 189, 214, 214, 226, 226, 244, 244, 276, 276, 308, 308, 324, 324, 450, 450, 469, 469, 483, 483, 492, 492, 583, 583, 586, 586, 594, 594, 597, 597, 674, 674, 686, 686, 985, 985, 1000, 1000, 1048, 1048, 1062, 1062, 1129, 1129, 1165, 1165, 1173, 1173, 1214, 1214], "q = (1/2, 1/2, 1/2)": [89, 89, 89, 89, 126, 126, 126, 126, 136, 136, 136, 136, 154, 154, 154, 154, 184, 184, 184, 184, 187, 187, 187, 187, 218, 218, 218, 218, 257, 257, 257, 257, 316, 316, 316, 316, 458, 458, 458, 458, 492, 492, 492, 492, 582, 582, 582, 582, 595, 595, 595, 595, 681, 681, 681, 681, 991, 991, 991, 991, 1055, 1055, 1055, 1055, 1142, 1142, 1142, 1142, 1197, 1197, 1197, 1197], "q = (0, 1/2, 1/2)": [101, 101, 111, 111, 113, 113, 121, 121, 141, 141, 142, 142, 156, 156, 160, 160, 161, 161, 173, 173, 188, 188, 200, 200, 215, 215, 224, 224, 241, 241, 270, 270, 315, 315, 319, 319, 454, 454, 462, 462, 488, 488, 493, 493, 583, 583, 584, 584, 593, 593, 594, 594, 678, 678, 684, 684, 984, 984, 999, 999, 1048, 1048, 1059, 1059, 1141, 1141, 1152, 1152, 1178, 1178, 1209, 1209]}, "dispersion_cm-1": {"(ζ, 0, 0)": {"ζ = 0": [0, 0, 0, 67, 85, 101, 112, 120, 122, 135, 138, 141, 145, 148, 157, 167, 169, 177, 178, 181, 195, 201, 215, 217, 219, 219, 225, 229, 249, 264, 265, 322, 326, 330, 338, 341, 433, 455, 463, 464, 479, 482, 487, 490, 578, 580, 583, 585, 588, 599, 600, 601, 667, 676, 677, 688, 989, 990, 992, 1001, 1032, 1069, 1086, 1089, 1100, 1103, 1141, 1163, 1173, 1188, 1191, 1209], "ζ = 1/4*": [30, 35, 63, 65, 82, 101, 106, 128, 132, 136, 138, 142, 151, 152, 154, 161, 164, 168, 176, 190, 190, 198, 201, 202, 211, 219, 234, 244, 256, 259, 272, 318, 326, 331, 337, 339, 436, 452, 464, 464, 479, 485, 485, 490, 578, 580, 583, 585, 590, 599, 600, 600, 669, 674, 679, 686, 989, 992, 993, 1000, 1038, 1063, 1087, 1089, 1100, 1103, 1142, 1155, 1183, 1190, 1192, 1205], "ζ = 1/2": [52, 52, 65, 65, 102, 102, 123, 123, 137, 137, 142, 142, 144, 144, 159, 159, 161, 161, 174, 174, 191, 191, 194, 194, 218, 218, 243, 243, 255, 255, 296, 296, 334, 334, 334, 334, 444, 444, 464, 464, 481, 481, 488, 488, 579, 579, 584, 584, 595, 595, 601, 601, 671, 671, 682, 682, 990, 990, 997, 997, 1050, 1050, 1088, 1088, 1102, 1102, 1147, 1147, 1192, 1192, 1196, 1196]}, "(0, ζ, 0)": {"ζ = 0": [0, 0, 0, 67, 85, 107, 112, 120, 122, 135, 138, 144, 145, 148, 154, 157, 167, 177, 181, 195, 195, 201, 209, 217, 219, 225, 226, 229, 244, 249, 264, 311, 322, 326, 330, 374, 433, 455, 459, 463, 480, 482, 487, 490, 578, 580, 583, 584, 588, 593, 599, 601, 667, 676, 688, 696, 989, 990, 992, 993, 1032, 1045, 1069, 1086, 1089, 1100, 1123, 1163, 1173, 1191, 1209, 1229], "ζ = 1/4*": [42, 46, 64, 73, 96, 101, 106, 121, 130, 131, 132, 133, 137, 146, 147, 156, 163, 172, 179, 191, 202, 204, 204, 206, 214, 226, 236, 242, 245, 254, 263, 295, 322, 329, 341, 369, 437, 455, 455, 461, 481, 482, 488, 491, 579, 581, 583, 583, 589, 592, 598, 599, 673, 680, 686, 694, 989, 991, 992, 993, 1034, 1043, 1073, 1088, 1090, 1100, 1116, 1140, 1182, 1198, 1215, 1229], "ζ = 1/2": [83, 83, 84, 84, 94, 94, 111, 111, 115, 115, 124, 124, 145, 145, 157, 157, 161, 161, 180, 180, 195, 195, 209, 209, 220, 220, 239, 239, 260, 260, 272, 272, 324, 324, 358, 358, 446, 446, 457, 457, 481, 481, 490, 490, 581, 581, 582, 582, 590, 590, 597, 597, 681, 681, 687, 687, 990, 990, 992, 992, 1038, 1038, 1084, 1084, 1101, 1101, 1109, 1109, 1195, 1195, 1225, 1225]}, "(0, 0, ζ)": {"ζ = 0": [0, 0, 0, 67, 85, 101, 112, 120, 124, 135, 138, 141, 144, 145, 148, 157, 167, 178, 181, 195, 201, 209, 216, 217, 219, 219, 229, 229, 244, 249, 264, 311, 326, 330, 338, 347, 433, 455, 459, 471, 479, 482, 487, 490, 578, 580, 584, 588, 593, 596, 599, 601, 667, 676, 677, 688, 990, 992, 993, 993, 1032, 1045, 1070, 1086, 1089, 1123, 1141, 1163, 1173, 1191, 1209, 1219], "ζ = 1/4*": [53, 58, 88, 90, 103, 113, 115, 122, 128, 133, 140, 147, 148, 152, 158, 159, 167, 168, 184, 187, 200, 203, 205, 208, 213, 220, 228, 234, 235, 242, 267, 291, 313, 326, 328, 336, 442, 452, 466, 470, 481, 483, 489, 491, 580, 580, 584, 587, 595, 597, 598, 599, 671, 675, 679, 689, 987, 989, 997, 998, 1038, 1048, 1063, 1087, 1109, 1120, 1149, 1164, 1172, 1197, 1198, 1220], "ζ = 1/2": [85, 85, 110, 110, 110, 110, 136, 136, 140, 140, 147, 147, 147, 147, 156, 156, 176, 176, 180, 180, 185, 185, 189, 189, 214, 214, 226, 226, 244, 244, 276, 276, 308, 308, 324, 324, 450, 450, 469, 469, 483, 483, 492, 492, 583, 583, 586, 586, 594, 594, 597, 597, 674, 674, 686, 686, 985, 985, 1000, 1000, 1048, 1048, 1062, 1062, 1129, 1129, 1165, 1165, 1173, 1173, 1214, 1214]}}, "density_of_states": {"bin_width_cm-1": 100, "percent_of_modes": [6, 26, 13, 6, 11, 11, 6, 0, 0, 6, 6, 8, 3]}, "mean_frequency_cm-1": 492, "mean_frequency_by_element_cm-1": {"Fe": 187, "S": 692, "O": 518}, "debye_temperature_of_the_mean_frequency_K": 943, "widest_gap_cm-1": 288, "branch_groups": [{"branches": 36, "range_cm-1": [0, 374], "kinetic_energy_percent": {"O": 57, "Fe": 32, "S": 11}}, {"branches": 4, "range_cm-1": [433, 472], "kinetic_energy_percent": {"O": 94}}, {"branches": 4, "range_cm-1": [479, 494], "kinetic_energy_percent": {"O": 98}}, {"branches": 8, "range_cm-1": [573, 602], "kinetic_energy_percent": {"O": 75, "S": 25}}, {"branches": 4, "range_cm-1": [667, 696], "kinetic_energy_percent": {"O": 77, "S": 21}}, {"branches": 4, "range_cm-1": [984, 1001], "kinetic_energy_percent": {"O": 90, "S": 10}}, {"branches": 12, "range_cm-1": [1032, 1229], "kinetic_energy_percent": {"O": 60, "S": 40}}], "zero_point_energy_meV_per_atom": 91.4, "vibrational_free_energy_meV_per_atom": {"50 K": 91, "100 K": 90, "200 K": 81, "298 K": 66, "600 K": -11, "1000 K": -164}, "vibrational_entropy_J_per_K_mol_atoms": {"50 K": 1.1, "100 K": 4.6, "200 K": 11.7, "298 K": 17.5, "600 K": 30.8, "1000 K": 42.3}, "isochoric_heat_capacity_J_per_K_mol_atoms": {"50 K": 2.8, "100 K": 7.5, "200 K": 12.9, "298 K": 16.3, "600 K": 21.4, "1000 K": 23.5}, "isochoric_specific_heat_at_298_K_J_per_g_K": 0.644, "mean_on_site_force_constant_N_per_m": {"Fe": 153, "S": 1231, "O": 368}, "rms_displacement_along_one_axis_at_298_K_Å": {"Fe": 0.091, "S": 0.075, "O": 0.1}, "rms_displacement_along_one_axis_at_0_K_Å": {"Fe": 0.046, "S": 0.04, "O": 0.06}, "rms_displacement_by_axis_at_298_K_Å": {"Fe": {"a": 0.091, "b": 0.086, "c": 0.095}, "S": {"a": 0.071, "b": 0.08, "c": 0.073}, "O": {"a": 0.101, "b": 0.098, "c": 0.101}}}, "measured": ["Measured on FeSO4 (Cmcm): heat capacity 100.6 J/(mol K) (298.15 K, calorimetry).", "Measured on FeSO4 (Cmcm): heat capacity 100.6 J/(mol K), or 16.76 J/(K·mol of atoms) (298.15 K, calorimetry).", "Measured on FeSO4 (phase not stated): heat capacity 100.6 J/(mol K), or 16.77 J/(K·mol of atoms) (298 K).", "Measured on FeSO4 (phase not stated): standard entropy 121 J/(mol K) (298 K).", "Measured on FeSO4 (phase not stated): standard entropy 121 J/(mol K), or 20.2 J/(K·mol of atoms) (298 K).", "Measured on FeSO4 (Cmcm): standard entropy 121 J/(mol K) (298.15 K)."], "ground_state": {"method": "r²SCAN+U", "program": "dft", "energy_above_hull_meV_per_atom": 0, "magnetic_order": "antiferromagnetic"}, "notes_on_the_results": {"notes": ["The zone's boundary is listed only where a wave doubles the cell. The softest mode there has 45% of its kinetic energy on O, 35% on Fe and 19% on S, and moves the atoms mostly along c. O moves furthest.", "The forces are those of its calculated antiferromagnetic order at 0 K."]}, "run_times": {"this_property": ["r²SCAN+U single point (24 atoms, 32 k-points, spin-polarised): 48 s on 4 vCPUs (AMD EPYC).", "r²SCAN+U single point, 96 runs (spin-polarised): from 19 s (24 atoms, 32 k-points) to 2.1 min (48 atoms, 16 k-points) on 16 vCPUs, summing to 66 min.", "PBEsol+U single point, 5 runs (24 atoms, spin-polarised): from 13 s (24 k-points, light settings) to 59 s (144 k-points) on 4 vCPUs (Intel Xeon), summing to 2.0 min.", "PBEsol+U search for the lowest filling of the orbitals, 2 runs (24 atoms, 12 k-points, spin-polarised, light settings): 7 to 22 s each on 4 vCPUs (AMD EPYC 9R45).", "PBEsol+U relaxation (24 atoms, 36 k-points, spin-polarised, 6 steps): 22 s on 4 vCPUs (AMD EPYC 9R45).", "PBEsol+U single point with band energies, 2 runs (24 atoms, 144 k-points, spin-polarised): 36 s (bands at 6 k-points) and 65 s (bands at 96 k-points) on 4 vCPUs.", "PBEsol+U DFPT permittivity and Born charges with their ground state (24 atoms, 36 k-points, spin-polarised): 46 s on one H100 GPU.", "phonopy, phonon spectrum and thermal properties from given force constants (24 atoms): 4 s on 4 vCPUs (AMD EPYC).", "phonopy, phonon density of states from given force constants (24 atoms): 2 s on 4 vCPUs (AMD EPYC).", "phonopy, phonon dispersion from given force constants (24 atoms): 2 s on 4 vCPUs (AMD EPYC).", "Together these used 18 vCPU-hours and 46 s of an H100."]}}